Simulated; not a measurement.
{"material": "amorphous SiO₂/largely crystalline HfO₂ with an oxide layer of 50% Ba and 50% In, at 3.6×10¹⁴ cations/cm²", "family": "thinner and thicker dipole layers between amorphous silica and largely crystalline hafnia", "design": {"dopant": "Ba", "codopant": "In", "share": 50, "cations": 4}, "added_cations_1e14_per_cm2": {"Ba": 1.81, "In": 1.81}, "method": "Learned potentials made this structure. NEP89 quenched the two films, and PET-MAD relaxed them, and then, with every mass set to 25 u, melted the middle of the stack at 5000 K, held it at 3200 K for 4.5 ps, cooled it to 1400 K in 9 ps and then to 100 K, and relaxed it. r²SCAN at 500 eV (PAW, Γ point, dipole correction) then relaxed it for up to 12 steps, towards 0.12 eV/Å. Atoms tagged 0 stayed where the potentials put them, and those tagged 2 moved as one body. The undoped stacks' and crystalline oxides' values were calculated beforehand in the DFT code, with the same PAW files. A threshold shift is the vacuum step of a blank, which is the same stack with a layer of HfO₂, less this stack's. The blank's layer has as many cations as this one. What HSE06 adds to the blank is taken from a blank with eight. No cell was tested for whether bonds still join the silica to the hafnia.", "check_against_measurements": "At this dose the method failed its check. With La, Al and Y, mean shifts from the blank were 0.165 V off, where predicting no shift gives 0.166, though the three came out in the measured order. From the stack with no layer, which wasn't the check's zero, they were 0.05 V off. The measured values were interpolated or scaled from other doses, and the other elements and quantities are unchecked at this one. No measured shift was compared for Ba. No measured shift was compared for In.", "limits": "There is no silicon channel, gate metal or fixed charge, and the layer was put at the interface by hand. The potentials have no explicit long-range electrostatics. PET-MAD's energies favour large dipoles more than r²SCAN's do, so it probably exaggerates differences between layers. The slab's free faces can set its gap. The melt's height is fixed by an assumed volume for each oxide, which the added thickness mostly repeats.", "note": "This is one small glass. Its step scatters from glass to glass by 0.6 to 1.2 V, depending on the layer, so only the mean of many is a prediction. A state's shares are as the DFT code divides it among the atoms, and another division would give other shares.", "zero_of_the_shifts": "The blank only adds HfO₂ to HfO₂, which should shift nothing, yet its vacuum step lies 0.21 ± 0.05 V from that of the stack with no layer, for an unknown cause. So the zero of these shifts is unsure by about that much, and those from the blank were mostly more negative than the measured ones.", "threshold_shift_of_all_cells_V": {"mean": -0.468, "standard_error": 0.082, "cells": 128, "mean_from_the_stack_with_no_layer": -0.255}, "r2SCAN": {"vacuum_step_hafnia_less_silica_eV": -0.453, "slab_gap_eV": 3.862, "highest_filled_state_shares": {"Si": 0.0, "O": 0.96, "Hf": 0.04, "Ba": 0.0, "In": 0.0}, "lowest_empty_state_shares": {"Si": 0.05, "O": 0.55, "Hf": 0.1, "Ba": 0.01, "In": 0.28}, "threshold_shift_V": -0.868, "largest_force_left_eV_per_angstrom": 0.311, "dopants": {"Ba": {"effective_coordination_number": 5.87, "oxygen_bond_angstrom": 2.768, "share_of_its_oxygens_on_Si": 0.46, "share_of_its_oxygens_on_Hf": 0.54}, "In": {"effective_coordination_number": 5.0, "oxygen_bond_angstrom": 2.167, "share_of_its_oxygens_on_Si": 0.56, "share_of_its_oxygens_on_Hf": 0.56}}, "Si_O_Si_bridges": 43, "oxygens_on_one_Si": 9, "O_O_bonds": 0}, "structure_from_the_learned_potentials": {"cell_angstrom": [10.5, 10.5, 28.0], "elements": "Si Si O O O O Si Si O Si Si Si O O Si O O O O O Si Si Si O Si Si O O Si Si O Si O O O O O Si Si O O O O O O O O O O O Si O Si O O O Si O O O Si O O O O O O O O Si Si O O O O O Hf Hf Hf O O O Hf O O O O O Hf O Hf O Hf O O O O Hf O O Hf O Hf Hf Hf O O Hf Hf O Hf O O O O O Hf O O O O O Hf Hf Hf O Hf O Hf O O O O O O Hf O O O O O Hf O Hf O Ba In In O O O O Ba", "tags": "111011101000100000101010100111110001000011100110010010100101111001100101112111111212122221212121122212221112112222121112212121122211112222221121111111111", "positions_angstrom": [[1.506, 9.622, 12.562], [8.166, 1.049, 9.31], [2.107, 5.777, 9.677], [2.651, 1.291, 7.298], [6.668, 9.029, 12.379], [8.288, 1.203, 12.92], [4.181, 7.34, 12.087], [8.625, 1.405, 6.189], [0.576, 5.193, 12.627], [2.862, 2.906, 7.229], [1.826, 6.92, 8.582], [10.411, 3.842, 6.139], [8.188, 6.713, 12.539], [6.499, 3.457, 7.462], [7.624, 4.631, 7.506], [4.256, 3.054, 6.307], [7.015, 5.874, 6.682], [8.949, 10.359, 5.766], [5.587, 6.49, 11.752], [7.37, 8.236, 5.641], [9.614, 1.048, 12.055], [3.783, 0.12, 7.336], [2.84, 4.378, 10.041], [3.461, 9.398, 6.305], [7.235, 7.677, 11.786], [7.291, 8.768, 8.847], [8.755, 1.414, 7.832], [5.126, 4.382, 13.413], [0.337, 3.858, 11.678], [7.943, 3.927, 10.311], [9.459, 4.118, 10.859], [1.625, 6.395, 13.154], [2.096, 7.242, 5.436], [6.136, 8.044, 7.957], [7.091, 1.838, 5.703], [2.969, 6.254, 12.236], [9.135, 4.276, 7.052], [0.604, 6.722, 5.923], [6.324, 7.329, 6.493], [3.176, 3.6, 8.687], [2.316, 10.293, 13.81], [0.021, 10.294, 12.63], [7.522, 2.418, 9.898], [7.843, 4.937, 9.07], [9.776, 2.42, 5.557], [7.486, 7.905, 10.19], [1.665, 8.343, 9.344], [1.421, 3.504, 6.722], [3.222, 7.095, 7.758], [10.495, 2.423, 12.39], [3.409, 7.758, 6.28], [8.639, 8.682, 7.888], [5.401, 4.786, 11.908], [4.869, 7.239, 5.772], [3.978, 8.234, 10.76], [10.0, 7.893, 5.658], [8.78, 8.806, 6.239], [2.223, 10.027, 11.167], [7.026, 10.352, 9.095], [6.886, 4.273, 11.495], [3.649, 0.367, 14.648], [3.499, 4.145, 16.508], [3.198, 1.734, 15.486], [5.224, 0.85, 7.111], [3.758, 9.966, 8.797], [4.273, 4.414, 10.809], [1.705, 3.58, 10.874], [0.204, 5.249, 5.302], [0.657, 6.54, 7.54], [2.929, 9.181, 9.96], [5.748, 2.313, 6.59], [9.317, 0.732, 10.455], [0.906, 4.296, 16.953], [5.979, 0.893, 17.095], [7.804, 2.556, 22.692], [8.864, 8.492, 17.303], [7.204, 5.947, 17.289], [4.641, 4.221, 18.555], [4.5, 7.635, 18.532], [6.127, 7.909, 17.33], [3.717, 9.462, 18.573], [2.555, 6.06, 22.686], [10.246, 7.696, 18.552], [10.246, 2.558, 22.635], [0.946, 2.604, 18.978], [7.806, 6.054, 22.687], [2.548, 9.559, 22.69], [10.2, 7.811, 20.678], [8.951, 7.807, 22.265], [3.887, 7.167, 16.492], [6.364, 9.555, 21.165], [8.62, 0.714, 17.189], [8.952, 0.804, 22.267], [0.812, 5.974, 19.071], [7.477, 4.302, 20.876], [6.345, 9.764, 19.087], [0.429, 9.61, 18.993], [3.698, 0.806, 22.265], [4.95, 0.805, 20.68], [7.479, 0.803, 20.879], [2.084, 2.627, 17.112], [4.951, 7.804, 20.678], [3.698, 7.808, 22.262], [3.701, 4.307, 22.267], [10.18, 0.998, 18.532], [6.89, 9.392, 15.249], [0.855, 1.064, 16.873], [1.115, 6.06, 21.159], [7.254, 9.69, 17.237], [5.981, 5.978, 19.001], [6.364, 6.054, 21.164], [7.478, 7.807, 20.877], [4.95, 4.306, 20.682], [10.202, 0.806, 20.679], [0.976, 7.528, 16.968], [10.247, 6.059, 22.632], [2.23, 5.985, 16.708], [4.183, 9.702, 15.58], [6.108, 2.585, 19.043], [2.228, 7.811, 20.871], [2.23, 0.81, 20.874], [1.839, 6.136, 14.706], [6.364, 2.552, 21.165], [7.346, 2.544, 17.29], [1.112, 9.56, 21.16], [8.529, 4.352, 16.836], [4.757, 0.645, 18.642], [10.242, 9.56, 22.634], [1.115, 2.559, 21.162], [2.553, 2.559, 22.691], [6.869, 2.568, 15.245], [8.817, 6.142, 18.573], [6.722, 6.404, 15.376], [6.015, 4.256, 17.112], [4.989, 9.555, 22.633], [8.952, 4.304, 22.262], [4.995, 2.555, 22.639], [4.997, 6.059, 22.638], [7.8, 9.556, 22.698], [2.229, 4.309, 20.876], [3.408, 5.882, 18.577], [9.976, 4.409, 18.475], [10.201, 4.305, 20.677], [5.318, 7.946, 15.284], [4.806, 1.034, 13.692], [0.133, 9.476, 15.537], [4.883, 3.138, 15.078], [6.69, 0.203, 13.641], [8.901, 2.663, 18.716], [1.223, 8.018, 12.89], [4.368, 8.005, 13.507], [3.577, 2.366, 18.453], [8.213, 4.654, 14.038]]}, "structure_after_r2SCAN": {"cell_angstrom": [10.5, 10.5, 28.0], "elements": "Si Si O O O O Si Si O Si Si Si O O Si O O O O O Si Si Si O Si Si O O Si Si O Si O O O O O Si Si O O O O O O O O O O O Si O Si O O O Si O O O Si O O O O O O O O Si Si O O O O O Hf Hf Hf O O O Hf O O O O O Hf O Hf O Hf O O O O Hf O O Hf O Hf Hf Hf O O Hf Hf O Hf O O O O O Hf O O O O O Hf Hf Hf O Hf O Hf O O O O O O Hf O O O O O Hf O Hf O Ba In In O O O O Ba", "tags": "111011101000100000101010100111110001000011100110010010100101111001100101112111111212122221212121122212221112112222121112212121122211112222221121111111111", "positions_angstrom": [[1.369, 9.63, 12.48], [8.109, 1.082, 9.296], [2.082, 5.778, 9.669], [2.651, 1.291, 7.298], [6.737, 9.404, 12.324], [8.245, 1.33, 12.953], [4.071, 7.309, 12.008], [8.625, 1.405, 6.189], [0.448, 5.206, 12.517], [2.862, 2.906, 7.229], [1.826, 6.92, 8.582], [10.411, 3.842, 6.139], [8.23, 7.058, 12.685], [6.499, 3.457, 7.462], [7.624, 4.631, 7.506], [4.256, 3.054, 6.307], [7.015, 5.874, 6.682], [8.949, 10.359, 5.766], [5.409, 6.41, 11.766], [7.37, 8.236, 5.641], [9.53, 1.098, 12.047], [3.783, 0.12, 7.336], [2.749, 4.346, 10.032], [3.461, 9.398, 6.305], [7.424, 8.09, 11.854], [7.291, 8.768, 8.847], [8.755, 1.414, 7.832], [5.035, 4.352, 13.418], [0.235, 3.831, 11.653], [7.815, 3.909, 10.305], [9.303, 4.025, 10.92], [1.454, 6.428, 13.061], [2.096, 7.242, 5.436], [6.136, 8.044, 7.957], [7.091, 1.838, 5.703], [2.84, 6.251, 12.229], [9.135, 4.276, 7.052], [0.604, 6.722, 5.923], [6.324, 7.329, 6.493], [3.176, 3.6, 8.687], [2.072, 10.324, 13.767], [-0.138, 10.261, 12.506], [7.375, 2.423, 9.832], [7.843, 4.937, 9.07], [9.776, 2.42, 5.557], [7.533, 7.991, 10.237], [1.619, 8.366, 9.281], [1.421, 3.504, 6.722], [3.222, 7.095, 7.758], [10.509, 2.395, 12.396], [3.409, 7.758, 6.28], [8.639, 8.682, 7.888], [5.26, 4.773, 11.91], [4.869, 7.239, 5.772], [3.897, 8.163, 10.649], [10.0, 7.893, 5.658], [8.78, 8.806, 6.239], [2.172, 10.036, 11.13], [7.026, 10.352, 9.095], [6.761, 4.279, 11.473], [3.384, 0.434, 14.585], [3.074, 4.235, 16.421], [2.895, 1.781, 15.432], [5.224, 0.85, 7.111], [3.758, 9.966, 8.797], [4.126, 4.309, 10.865], [1.541, 3.554, 10.753], [0.204, 5.249, 5.302], [0.657, 6.54, 7.54], [2.881, 9.188, 9.93], [5.748, 2.313, 6.59], [9.25, 0.832, 10.441], [0.492, 4.387, 16.778], [5.581, 0.983, 16.981], [7.36, 2.64, 22.52], [8.525, 8.683, 17.208], [6.801, 5.986, 17.117], [4.232, 4.298, 18.375], [4.14, 7.743, 18.365], [5.814, 7.961, 17.192], [3.264, 9.527, 18.368], [2.11, 6.145, 22.513], [9.888, 7.811, 18.373], [9.802, 2.643, 22.463], [0.544, 2.685, 18.795], [7.362, 6.139, 22.515], [2.103, 9.644, 22.517], [9.755, 7.896, 20.506], [8.506, 7.892, 22.092], [3.574, 7.218, 16.338], [5.919, 9.64, 20.992], [8.213, 0.809, 17.075], [8.507, 0.889, 22.095], [0.419, 6.053, 18.876], [7.033, 4.387, 20.703], [5.85, 9.796, 18.927], [0.091, 9.708, 18.847], [3.254, 0.891, 22.093], [4.506, 0.89, 20.508], [7.035, 0.888, 20.706], [1.666, 2.709, 16.958], [4.506, 7.889, 20.506], [3.254, 7.893, 22.09], [3.256, 4.392, 22.094], [9.802, 1.064, 18.357], [6.615, 9.493, 15.146], [0.429, 1.158, 16.669], [0.67, 6.145, 20.986], [6.856, 9.777, 17.131], [5.584, 5.998, 18.807], [5.92, 6.139, 20.991], [7.034, 7.891, 20.704], [4.506, 4.39, 20.51], [9.757, 0.891, 20.507], [0.592, 7.645, 16.774], [9.802, 6.144, 22.46], [1.851, 6.083, 16.629], [3.945, 9.782, 15.522], [5.706, 2.714, 18.877], [1.784, 7.895, 20.698], [1.785, 0.894, 20.701], [1.554, 6.195, 14.62], [5.919, 2.637, 20.993], [6.992, 2.593, 17.194], [0.667, 9.644, 20.987], [8.123, 4.382, 16.685], [4.289, 0.702, 18.471], [9.798, 9.644, 22.462], [0.67, 2.643, 20.989], [2.108, 2.644, 22.518], [6.612, 2.456, 15.078], [8.442, 6.255, 18.313], [6.444, 6.49, 15.214], [5.586, 4.262, 16.846], [4.544, 9.64, 22.46], [8.507, 4.388, 22.09], [4.55, 2.64, 22.466], [4.552, 6.144, 22.466], [7.355, 9.64, 22.525], [1.784, 4.393, 20.703], [3.026, 6.001, 18.452], [9.577, 4.498, 18.303], [9.756, 4.389, 20.504], [5.028, 8.044, 15.158], [4.512, 1.133, 13.625], [-0.378, 9.537, 15.292], [4.591, 3.166, 15.042], [6.526, 0.582, 13.78], [8.517, 2.744, 18.586], [1.073, 8.029, 12.741], [4.232, 8.161, 13.331], [3.161, 2.439, 18.309], [7.982, 4.742, 13.97]]}, "run_times": ["melt and quench of 2 cells with the learned potential PET-MAD, 64 runs (153 atoms): 2,117 to 4,718 s each on 4 vCPUs (AMD EPYC, Intel Xeon).", "r²SCAN relaxation, 128 runs (153 atoms): 93 to 873 s each on 16 vCPUs (AMD EPYC, Intel Xeon).", "HSE06 single point, 4 runs (153 atoms): 339 to 853 s each on 16 vCPUs (AMD EPYC, Intel Xeon)."]}